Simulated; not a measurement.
{"formula": "BaAl4O7", "space_group": "Pnma", "property": "electric field gradients and quadrupole couplings", "method": {"name": "r²SCAN", "program": "dft", "known_error": "In our tests on 74 crystals, 83 quadrupole couplings of various elements lay typically 10% from the measured ones, and within 25% four times in five, though small ones can be far off."}, "notes": ["The gradients are for atoms at rest. Vzz is the tensor's principal value of largest size. A coupling is the size of eQVzz/h, for the isotope's tabulated quadrupole moment Q (Stone, IAEA, INDC(NDS)-0833, 2021). A site's number counts its element's sites in the structure's order.", "The remaining notes are on the crystal's structure and ground state.", "The gap in r²SCAN is typically 20 to 30% too narrow, by our tests."], "structure": {"cell": {"a": 5.564, "b": 12.787, "c": 9.199}, "sites": [["Ba", "4c", 0.1293, 0.25, 0.0478], ["Al", "8d", 0.1293, 0.127, 0.6856], ["Al", "8d", 0.1785, 0.0752, 0.3377], ["O", "4c", 0.0564, 0.25, 0.7511], ["O", "8d", 0.0941, 0.6241, 0.726], ["O", "8d", 0.1641, 0.5642, 0.3092], ["O", "8d", 0.2417, 0.117, 0.5122]], "relaxed_in": "r²SCAN", "starting_structure": "a calculated one from the Materials Project"}, "values": {"sites": {"Ba": {"Vzz_1e21_V_per_m2": -15.2, "asymmetry": 0.33, "isotope": "137Ba", "quadrupole_coupling_size_MHz": 86.8, "highest_NQR_line_MHz": 44.1}, "Al1": {"Vzz_1e21_V_per_m2": -2.63, "asymmetry": 0.54, "Vzz_axis": "at 28° to its shortest bond (to O)", "isotope": "27Al", "quadrupole_coupling_size_MHz": 9.31, "highest_NQR_line_MHz": 2.66}, "Al2": {"Vzz_1e21_V_per_m2": 1.66, "asymmetry": 0.64, "Vzz_axis": "at 84° to its shortest bond (to O)", "isotope": "27Al", "quadrupole_coupling_size_MHz": 5.87, "highest_NQR_line_MHz": 1.65}, "O1": {"Vzz_1e21_V_per_m2": -4.27, "asymmetry": 0.73, "isotope": "17O", "quadrupole_coupling_size_MHz": 2.64, "highest_NQR_line_MHz": 0.731}, "O2": {"Vzz_1e21_V_per_m2": 2.67, "asymmetry": 0.22, "isotope": "17O", "quadrupole_coupling_size_MHz": 1.65, "highest_NQR_line_MHz": 0.492}, "O3": {"Vzz_1e21_V_per_m2": -3.9, "asymmetry": 0.22, "isotope": "17O", "quadrupole_coupling_size_MHz": 2.41, "highest_NQR_line_MHz": 0.717}, "O4": {"Vzz_1e21_V_per_m2": 3.18, "asymmetry": 0.28, "isotope": "17O", "quadrupole_coupling_size_MHz": 1.97, "highest_NQR_line_MHz": 0.581}}}, "ground_state": {"method": "r²SCAN", "program": "dft", "energy_above_hull_meV_per_atom": 17, "magnetic_order": "none"}, "notes_on_the_results": {"notes": ["By Löwdin's projections, Al1's p orbital along the axis of Vzz holds 0.41 electrons, and the two across it 0.39 each on average; Al2's p orbital along the axis of Vzz holds 0.40 electrons, and the two across it 0.40 each on average. These counts move charge from anions to cations, so they compare only between sites with like neighbours, and to about 0.03 electron. In our tests an imbalance of under 0.2 electron followed the gradient poorly."]}, "run_times": {"this_property": ["r²SCAN single point with electric field gradients (48 atoms, 60 k-points): 13 s on 16 vCPUs (AMD EPYC).", "r²SCAN single point (48 atoms, 60 k-points): 21 s on 16 vCPUs (AMD EPYC).", "Together these used 9.1 vCPU-minutes."]}}